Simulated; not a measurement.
{"formula": "Cd2ZnO3", "space_group": "Imm2", "property": "infrared spectrum", "method": {"name": "r²SCAN, from the harmonic vibrations at Γ and the Born charges", "program": "dft", "known_error": "In our tests of r²SCAN on 200 measured infrared and Raman lines of 41 crystals, half of the frequencies were within 1.6% and nine in ten within 7%, soft ones worst, but no intensity was compared with a measurement."}, "notes": ["By symmetry, the optical modes are 2A2, seen in Raman spectra alone; and 5A1 + 3B1 + 5B2, seen in both Raman and infrared spectra.", "Only a few kinds of bond are examined in naming a mode's motion, so it may also stretch others.", "The lines are at their harmonic, transverse frequencies. Stability away from Γ wasn't calculated. Intensities are areas, averaged over directions and for a mole of the formula as it's written. A relative one has the largest as 100, and is null where symmetry forbids the line. Brackets give the direction of the field that is absorbed. Only the main shares of the kinetic energy are given.", "The remaining notes are on the crystal's structure and ground state.", "The gap of an oxide of Zn, Cd, In or tetravalent Sn in r²SCAN is often half the real one."], "caution": "Some of these results are doubtful; see the notes after them.", "values": {"infrared_active_lines": 13, "strongest_line_cm-1": null}, "structure": {"cell": {"a": 3.42, "b": 10.414, "c": 4.924}, "sites": [["Cd", "4d", 0, 0.3369, 0], ["Zn", "2a", 0, 0, 0.0044], ["O", "2b", 0, 0.5, 0.7157], ["O", "4d", 0, 0.1548, 0.7773]], "relaxed_in": "r²SCAN", "starting_structure": "a calculated one from the Alexandria database"}, "ground_state": {"method": "r²SCAN", "program": "dft", "energy_above_hull_meV_per_atom": 77, "magnetic_order": "none"}, "notes_on_the_results": {"notes": ["In r²SCAN the least direct gap is only 0.23 eV, under our limit of 0.3 eV, below which the response to a field may not be converged. So the spectrum's numbers are only as calculated, and none but the number of lines counts as a value.", "The second strongest line, at 338 cm⁻¹, is 98% as strong as the strongest, so a small error could make them change places.", "The Born charges, as means over directions and each element's atoms, are 2.34 for Cd, 2.26 for Zn and −2.31 for O."]}, "run_times": {"this_property": ["r²SCAN DFPT Γ-point phonons, permittivity and Born charges with their ground state (6 atoms, 480 k-points, 2,592-point k-mesh for the density and further k-points of its own for the field's response): 74 s on 16 vCPUs (AMD EPYC)."]}}